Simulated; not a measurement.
{"formula": "CdTe", "space_group": "F-43m", "property": "the elastic constants, and the bulk, shear and Young's moduli", "method": {"name": "small strains, starting from the crystal as relaxed in vdW-DF-cx", "program": "VASP 6.6.1", "run_in": "vdW-DF-cx", "as_run": ["VASP strained the relaxed crystal, in vdW-DF-cx."], "in_general": "The cell is strained slightly along each independent direction, its atoms are relaxed, and the elastic constants are read from the stresses, in the ground state's own method and magnetic order. The moduli are Hill's means for a dense polycrystal at 0 K. They say how a perfect crystal gives at first, and nothing of when it yields or breaks. Our DFT code, VASP or ABINIT gives the forces and stresses, and our own scripts fit the constants to them. Outside our DFT code they also relax the atoms, and they correct VASP's stress for its cutoff."}, "notes": ["VASP strained the relaxed crystal, in vdW-DF-cx."], "structure": {"cell": {"a": 6.513}, "sites": [["Cd", "4a", 0, 0, 0], ["Te", "4c", 0.25, 0.25, 0.25]], "relaxed_in": "vdW-DF-cx", "starting_structure": "a measured one from the Crystallography Open Database"}, "values": {"bulk_modulus_in_GPa": 40, "shear_modulus_in_GPa": 13, "Young's_modulus_in_GPa": 35}, "notes_on_the_results": {"notes": ["Elastic constants in GPa (atoms relaxed under strains of about 1%): C₁₁ = 50.1, C₁₂ = 35.0, C₄₄ = 18.6.", "A polycrystal, by Hill's mean: bulk modulus 40.1 GPa, shear modulus 13.0 GPa, Young's modulus 35.1 GPa, Poisson's ratio 0.35."]}, "run_times": {"this_calculation": ["The learned potential PET-OMat, finite-difference Hessian to precondition DFT's relaxation, 2 runs (2 atoms): 9 to 10 s each on 4 vCPUs (AMD EPYC).", "VASP, vdW-DF-cx relaxation in a fixed cell for the elastic constants, 2 runs (2 atoms, 9×9×9 k-mesh, 2 steps): 49 to 67 s each on 16 vCPUs (AMD EPYC).", "Together these used 32 vCPU-minutes."]}}